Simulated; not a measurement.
{"formula": "Ca2Ag12Ga5", "space_group": "R-3m", "property": "optical response and colour of a metal", "method": {"name": "r²SCAN", "program": "dft", "known_error": "In our tests on 21 metals, its reflectance near 633 nm missed the measured one by 4 percentage points in the median, but by 19 to 28 in copper, TiN and AuAl₂, and in an earlier test by 38 in VN."}, "notes": ["The spectrum is that of independent particles, without local fields or spin–orbit coupling. The free electrons' damping isn't calculated, but taken as 0.1 eV. The transitions between bands are smeared by 0.1 eV, and their lifetimes, which would smooth peaks and dips, are left out.", "A reflectance is a flat surface's at normal incidence, and the colour is that of its mirror reflection in daylight. They and ε are means over polarisations. The film is free-standing and has that mean ε, and the sunlight is AM1.5G. The sphere is far smaller than the wavelength, and a value for a range is a mean over photon energy.", "r²SCAN puts the filled d bands of Ag too high, so any transitions from them begin too low, in a true metal by some tenths of an eV.", "The lowest plasmon is taken as the first energy at which ε₁ rises through zero with an ε₂ under 2, or under 5 if that zero is sharp. The strongest peak of energy loss can lie far higher. Over 8 eV ε₁ often grazes zero, so the plasmon can be many eV wide, and another zero could have counted. Its energy hasn't been tested against measurement."], "structure": {"cell": {"a": 9.461, "c": 13.854}, "sites": [["Ca", "6c", 0, 0, 0.3385], ["Ag", "18f", 0.3029, 0, 0], ["Ag", "18h", 0.1632, 0.8368, 0.1818], ["Ga", "6c", 0, 0, 0.0921], ["Ga", "9d", 0.5, 0, 0.5]], "relaxed_in": "r²SCAN", "starting_structure": "a calculated one from the Alexandria database"}, "values": {"unscreened_plasma_energy_of_free_electrons_eV": 4.08, "least_unscreened_plasma_energy_over_polarisations_eV": 3.89, "polarisation_of_plasmon_and_onset": "along c", "lowest_plasmon_eV": 9.08, "interband_onset_eV": null, "reflectance_percent": {"450 nm": 64, "550 nm": 76, "633 nm": 79, "650 nm": 79}, "permittivity_at_633_nm": {"ε1": -19, "ε2": 14}, "interband_ε2": {"0.5 eV": 99, "0.75 eV": 119, "1 eV": 71, "1.25 eV": 43, "1.5 eV": 26, "2 eV": 13, "3 eV": 6.7, "5 eV": 4.5}, "plasmonic_quality_−ε1/ε2_at_633_nm": 1.4, "colour_CIELAB": {"L*": 90, "a*": -1, "b*": 9, "C*": 9}, "sunlight_absorbed_by_an_opaque_piece_percent": 24, "daylight_through_a_10_nm_film_percent": 31, "width_of_hyperbolic_range_eV": 0.0, "absorption_of_a_small_sphere_in_water_um2_per_um3": {"400 to 700 nm": 20, "700 to 1350 nm": 2.5}, "mean_interband_ε2_from_800_to_2500_nm": 71}, "ground_state": {"method": "r²SCAN", "program": "dft", "energy_above_hull_meV_per_atom": 65, "magnetic_order": "none"}, "notes_on_the_results": {"notes": ["The free electrons' plasma energy is 4.08 eV (3.9 across c and 4.4 along c). The plasmon is given for light polarised along c, where the crystal conducts best. With the transitions between bands, the lowest plasmon lies at 9.08 eV, where that polarisation's ε₁ rises through zero and ε₂, with the free electrons' part, is 1.6.", "For light polarised along c, the ε₂ of the transitions between bands is already over 1 at 0.3 eV, the lowest energy that is looked at, so no onset is given. A clear window, in which it stays under 1 just above the plasmon, is looked for only where the plasmon lies under 5 eV.", "The absorption of a small sphere of it in water has no strong, clear peak between 0.5 and 5 eV, but rises to 101 μm² per μm³ by 5 eV. The sphere's plasmon needs ε₁ near −3.5 and a small ε₂.", "From 0.48 eV to 0.71 eV, ε₁ is negative for one polarisation and positive for another. But to count as hyperbolic it has to be larger in size than ε₂ in both, and no such range is 0.05 eV wide. Within that stretch it comes nearest at 0.60 eV, where ε is 15 + 122i across c and −25 + 91i along c."]}, "run_times": {"this_property": ["r²SCAN single point with independent-particle optics (19 atoms, 175 k-points, 272 bands, k·p interpolation between the k-points): 7.0 min on 4 vCPUs (Intel Xeon)."]}}